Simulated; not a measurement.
{"formula": "MgAu5Zn2", "space_group": "Fmm2", "property": "plasma frequency and Fermi velocity", "method": {"name": "r²SCAN", "program": "The DFT code and BoltzTraP2 26.3.1", "known_error": "In our tests on 28 metals, its plasma frequencies missed the measured ones by 13% in the median and were mostly too high, most of all in the magnets Fe and FeSn, at 1.7 and 2.6 times the measured."}, "notes": ["BoltzTraP2 interpolated the bands from 1718 irreducible k-points. The sums over the Fermi surface are at 300 K, without spin–orbit coupling. The plasma frequency is Drude's, unscreened. All electrons are taken to have one mean free path λ, which isn't calculated. Correlations that make electrons heavier are left out."], "values": {"plasma_frequency_eV": 7.42, "rms_fermi_velocity_1e5_m_per_s": 11.1, "resistivity_times_mean_free_path_1e-16_ohm_m2": 10.5, "lowest_plasma_frequency_eV": 7.17, "highest_plasma_frequency_eV": 7.86, "resistivity_times_mean_free_path_along_best_axis_1e-16_ohm_m2": 9.81, "resistivity_times_mean_free_path_along_worst_axis_1e-16_ohm_m2": 11.2}, "structure": {"cell": {"a": 5.797, "b": 9.418, "c": 9.723}, "sites": [["Mg", "4a", 0, 0, 0], ["Au", "4a", 0, 0, 0.4944], ["Au", "8b", 0.25, 0.25, 0.0617], ["Au", "8d", 0.2446, 0, 0.7509], ["Zn", "8c", 0, 0.2432, 0.3104]], "relaxed_in": "r²SCAN", "starting_structure": "a calculated one from the Alexandria database"}, "ground_state": {"method": "r²SCAN", "program": "dft", "energy_above_hull_meV_per_atom": 56, "magnetic_order": "none"}, "notes_on_the_results": {"notes": ["The plasma frequency is 7.86 eV along b, 7.22 along c and 7.17 along a, with a root mean square of 7.42. On their own k-mesh, these sums have 0.28 states per eV and atom at the Fermi level.", "The resistivity times λ is 9.81 × 10⁻¹⁶ Ω m² along b, 10.6 along a and 11.2 along c, with a harmonic mean of 10.5."]}, "run_times": {"this_property": ["r²SCAN single point with band energies (8 atoms, 7×7×7 k-mesh, bands at 106 k-points): 32 s on 4 vCPUs (AMD EPYC).", "r²SCAN single point with band energies, 7 runs (8 atoms, 7×7×7 k-mesh): from 20 s (bands at 320 k-points) to 27 s (bands at 859 k-points) on 16 vCPUs (AMD EPYC), summing to 2.8 min.", "BoltzTraP2, band interpolation and Boltzmann transport, 4 runs (8 atoms, 5 bands): from 11 s (280 irreducible k-points) to 31 s (1,718 irreducible k-points) on 4 vCPUs (AMD EPYC), summing to 69 s.", "Together these used 51 vCPU-minutes."]}}